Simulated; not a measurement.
{"material": "R-3m GeSb₂Te₄(0001) on Pnma GeSe(001)", "family": "junctions of semiconductors and insulators", "design": {"substrate": "GeSe", "film": "GeSb2Te4", "fit": 1}, "method": "One abrupt interface between two stoichiometric slabs in vacuum, at 0 K, with the film strained to the substrate. Indices are on the axes of each space group's standard setting. Each crystal was relaxed beforehand in r²SCAN+rVV10 in VASP. The learned potential PET-MAD ranked its faces and endings, and with D3 chose the arrangement, and but for magnetic metals and some other magnets set the film's thinning and inner displacements and each slab's far face, which DFT holds as they are. r²SCAN+rVV10 in our DFT code (PAW, 480 eV, dipole correction) relaxed up to 6 Å on each side of the interface, and the same atoms of each slab alone, for up to three pairs of endings. The values are those of the pair with the highest work of separation less the cost of its two cuts, which is the potential's less what the bare slabs gain in DFT. Band edges are those of the unstrained bulk crystals in HSE06, plus any spin–orbit shift, lined up by the atoms' potentials in each slab's middle, and followed to the interface along any field there. The spin–orbit shifts of GeSb₂Te₄ are HSE06's own, on that build. They're how far the whole zone's edges move, against the mean potential, when the coupling is turned on. The spin–orbit shifts of GeSe are from r²SCAN in VASP.", "check_against_measurements": {"summary": "The valence offsets were compared with published measurements on 103 pairs, whatever face was measured, and the conduction offsets on 40, many of them derived from measured gaps. They were 0.91 and 0.93 eV off (root mean square). Half of the valence offsets were within 0.38 eV, but 19 missed by over 1 eV, and the worst by 3.9 eV. Sorted afterwards, those with a face that is said to be made neutral by a partly filled plane, or with a warning of a field, did no better than predicting no change, and those with a gap of over 6 eV were about 1.2 eV off. The work and the dipole are unchecked. About a fifth of the library was added after this comparison: most of its magnets, ordered alloys and semimetals, every crystal of over 24 atoms, and those with Pr, Nd or a noble gas.", "properties": {"valence offset": {"bar": "missed, with a mean error in a change of 0.92 eV, against a bar of 0.35 and 1.76 for predicting no change", "least_change_taken_as_resolved": "0.95 eV"}, "conduction offset": {"bar": "missed, with a mean error in a change of 0.70 eV, against a bar of 0.35 and 1.42 for predicting no change", "least_change_taken_as_resolved": "0.95 eV"}}}, "known_limit": "Our DFT code often warns that a k-mesh, which is shifted off Γ, lacks the crystal's symmetry. For 107 bulk crystals with that warning, the HSE06 gaps were within 0.1 eV of VASP's. Its effect on the slabs is untested.", "warnings": ["GeSb₂Te₄ is a small ordered cell, which stands for a crystal whose mixed atoms are usually disordered. Its gap and band edges may differ from a random one's by a few tenths of an eV.", "Nothing tests how far the two crystals would react in time, or whether this interface could be grown. Other faces, endings or oxygen contents can give very different values."], "caution": "Some of these results are doubtful; see the notes after them.", "substrate": {"formula": "GeSe", "space_group": "Pnma", "lattice_lengths_A": [10.904, 3.785, 4.571], "face": "(001)", "cells_in_the_ending": 1, "outer_planes_before_relaxing": "Ge, Se₂ at 1.8 Å, Ge at 2.3 Å", "on_the_relaxed_bare_face": "each element's outermost atom lies at a depth of 0.0 Å for Ge and 1.3 Å for Se", "hse06_gap_eV": 1.33, "r2scan_rvv10_gap_without_spin_orbit_coupling_eV": 1.04, "spin_orbit_coupling_included": true, "bare_ionisation_energy_eV": 4.86, "bare_electron_affinity_eV": 3.53}, "film": {"formula": "GeSb2Te4", "space_group": "R-3m", "lattice_lengths_A": [4.26, 4.26, 41.25], "face": "(0001)", "cells_in_the_ending": 1, "outer_planes_before_relaxing": "Te, Sb at 1.7 Å", "on_the_relaxed_bare_face": "each element's outermost atom lies at a depth of 0.0 Å for Te, 1.6 Å for Sb and 5.2 Å for Ge", "note": "The lattice lengths are the unstrained crystal's, and the bare levels the strained film's.", "hse06_gap_eV": 0.12, "r2scan_rvv10_gap_without_spin_orbit_coupling_eV": 0.31, "spin_orbit_coupling_included": true, "bare_ionisation_energy_eV": 4.67, "bare_electron_affinity_eV": 4.55}, "fit": "5 cells of GeSb₂Te₄(0001) on 2 of GeSe(001), with [10-10] along [010], in 82.6 Å² and 150 atoms; the film is strained by +2.6% and +2.4% in the plane and −2.9% along its normal", "values": {"valence_offset_eV": 0.11, "conduction_offset_eV": -1.09, "work_of_separation_J_per_m2": 0.26, "shortest_distance_across_A": 3.2, "interface_dipole_eV": -0.08, "alignment": "between types I and II, as the two valence edges are nearly level"}, "standard_errors": {}, "definitions": {"valence_offset_eV": "The film's valence edge less the substrate's.", "conduction_offset_eV": "The film's conduction edge less the substrate's.", "work_of_separation_J_per_m2": "The energy to part the interface into two relaxed slabs, with the film still strained.", "shortest_distance_across_A": "The shortest distance between an atom of the substrate and one of the film.", "interface_dipole_eV": "How far joining raises the film's levels against the substrate's, from where a common vacuum level puts them."}, "search": ["the learned potential PET-MAD, with D3's dispersion, relaxed 32 placings, and has a work of separation of 0.26 J/m² for this one", "GeSe ends, before relaxing and in one cell of its face, in Ge, Se₂ at 1.8 Å, Ge at 2.3 Å", "GeSb₂Te₄ ends, before relaxing and in one cell of its face, in Te, Sb at 1.7 Å"], "other_endings": [], "bonding": "shortest distance across 3.20 Å (Te–Ge, the film's atom first); contacts within 1.17 times their covalent radii and 0.7 Å of both atoms' shortest: none", "structure": {"cell_A": [[-7.571, 0.0, 0.0], [-3.785, -10.904, 0.0], [0.0, 0.0, 64.0]], "symbols": "Ge Se Se Ge Ge Se Se Ge Ge Se Se Ge Ge Se Se Ge Ge Se Se Ge Ge Se Se Ge Ge Se Se Ge Ge Se Se Ge Ge Se Se Ge Ge Se Se Ge Ge Se Se Ge Ge Se Se Ge Ge Se Se Ge Ge Se Se Ge Ge Se Se Ge Ge Se Se Ge Ge Se Se Ge Ge Se Se Ge Ge Se Se Ge Ge Se Se Ge Te Sb Te Ge Te Sb Te Te Sb Te Ge Te Sb Te Te Sb Te Ge Te Sb Te Te Sb Te Ge Te Sb Te Te Sb Te Ge Te Sb Te Te Sb Te Ge Te Sb Te Te Sb Te Ge Te Sb Te Te Sb Te Ge Te Sb Te Te Sb Te Ge Te Sb Te Te Sb Te Ge Te Sb Te", "substrate_atoms": 80, "positions_from_the_learned_potential_A": [[-4.73, -10.39, 7.33], [-6.62, -9.37, 8.69], [-4.73, -1.71, 8.61], [-6.63, -6.8, 9.15], [-6.63, -1.33, 10.29], [-4.73, -7.1, 10.82], [-6.62, -3.82, 10.9], [-4.73, -9.61, 11.47], [-4.73, -4.09, 12.6], [-6.62, -9.29, 13.16], [-4.73, -1.61, 13.26], [-6.62, -6.8, 13.74], [-6.62, -1.34, 14.96], [-4.73, -7.06, 15.44], [-6.62, -3.84, 15.55], [-4.73, -9.56, 16.03], [-4.73, -4.11, 17.25], [-6.62, -9.29, 17.73], [-4.73, -1.61, 17.83], [-6.62, -6.8, 18.31], [-6.62, -1.34, 19.53], [-4.73, -7.06, 20.01], [-6.62, -3.84, 20.12], [-4.73, -9.56, 20.6], [-4.73, -4.11, 21.82], [-6.62, -9.29, 22.3], [-4.73, -1.61, 22.4], [-6.62, -6.8, 22.88], [-6.62, -1.34, 24.11], [-4.73, -7.06, 24.59], [-6.62, -3.83, 24.63], [-4.73, -9.55, 25.26], [-4.74, -4.15, 26.35], [-6.62, -9.28, 26.96], [-4.73, -1.63, 27.0], [-6.62, -6.78, 27.55], [-6.62, -1.33, 28.68], [-4.75, -7.17, 29.25], [-6.63, -3.89, 29.14], [-4.68, -4.88, 30.42], [-8.52, -10.39, 7.33], [-10.41, -9.37, 8.69], [-0.95, -1.71, 8.61], [-2.84, -6.8, 9.15], [-2.84, -1.33, 10.29], [-8.52, -7.1, 10.82], [-2.84, -3.82, 10.9], [-8.52, -9.61, 11.47], [-8.52, -4.09, 12.6], [-10.41, -9.29, 13.16], [-0.95, -1.61, 13.26], [-2.84, -6.8, 13.74], [-2.84, -1.34, 14.96], [-8.52, -7.06, 15.44], [-2.84, -3.84, 15.55], [-8.52, -9.56, 16.03], [-8.52, -4.11, 17.25], [-10.41, -9.29, 17.73], [-0.95, -1.61, 17.83], [-2.84, -6.8, 18.31], [-2.84, -1.34, 19.53], [-8.52, -7.06, 20.01], [-2.84, -3.84, 20.12], [-8.52, -9.56, 20.6], [-8.52, -4.11, 21.82], [-10.41, -9.29, 22.3], [-0.95, -1.61, 22.4], [-2.84, -6.8, 22.88], [-2.84, -1.34, 24.11], [-8.52, -7.06, 24.59], [-2.83, -3.84, 24.67], [-8.51, -9.55, 25.26], [-8.5, -4.14, 26.35], [-10.41, -9.31, 26.96], [-0.93, -1.62, 26.99], [-2.84, -6.83, 27.56], [-2.83, -1.4, 28.69], [-8.5, -7.19, 29.24], [-2.82, -3.94, 28.92], [-8.56, -4.92, 30.43], [-7.84, -3.4, 56.67], [-6.58, -5.58, 55.02], [-5.32, -3.4, 53.05], [-7.84, -3.4, 51.43], [-6.58, -5.58, 49.77], [-9.1, -5.58, 47.81], [-7.84, -3.4, 46.16], [-6.58, -5.58, 43.34], [-5.32, -3.4, 41.69], [-7.84, -3.4, 39.73], [-6.58, -5.58, 38.08], [-9.09, -5.58, 36.47], [-7.83, -3.36, 34.5], [-6.56, -5.65, 32.92], [-4.06, -5.58, 56.67], [-2.8, -7.76, 55.02], [-9.1, -5.58, 53.05], [-4.06, -5.58, 51.43], [-2.79, -7.76, 49.77], [-5.32, -7.76, 47.81], [-4.05, -5.58, 46.16], [-2.79, -7.76, 43.34], [-9.11, -5.58, 41.69], [-4.06, -5.58, 39.73], [-2.8, -7.76, 38.08], [-5.3, -7.76, 36.44], [-4.02, -5.6, 34.52], [-2.79, -7.74, 32.8], [-4.06, -9.94, 56.67], [-6.58, -1.22, 55.02], [-9.1, -9.94, 53.05], [-4.06, -9.94, 51.43], [-6.58, -1.22, 49.77], [-1.53, -1.21, 47.81], [-4.05, -9.94, 46.16], [-6.58, -1.22, 43.34], [-9.11, -9.94, 41.69], [-4.06, -9.94, 39.73], [-6.58, -1.21, 38.08], [-1.52, -1.21, 36.43], [-4.09, -9.94, 34.44], [-6.58, -1.23, 32.79], [-7.84, -7.76, 56.67], [-6.58, -9.94, 55.02], [-5.32, -7.76, 53.05], [-7.84, -7.76, 51.43], [-6.58, -9.94, 49.77], [-9.1, -9.94, 47.81], [-7.84, -7.76, 46.16], [-6.58, -9.94, 43.34], [-5.32, -7.76, 41.69], [-7.84, -7.76, 39.73], [-6.58, -9.94, 38.08], [-9.13, -9.94, 36.45], [-7.89, -7.81, 34.48], [-6.6, -9.94, 32.77], [-4.06, -1.22, 56.67], [-2.8, -3.4, 55.02], [-1.53, -1.22, 53.05], [-4.06, -1.21, 51.43], [-2.79, -3.4, 49.77], [-5.32, -3.39, 47.81], [-4.05, -1.22, 46.16], [-2.79, -3.4, 43.34], [-1.54, -1.22, 41.69], [-4.06, -1.22, 39.73], [-2.8, -3.4, 38.08], [-5.3, -3.39, 36.46], [-4.07, -1.18, 34.46], [-2.78, -3.33, 32.87]], "relaxed_positions_A": [[-4.73, -10.39, 7.33], [-6.62, -9.37, 8.69], [-4.73, -1.71, 8.61], [-6.63, -6.8, 9.15], [-6.63, -1.33, 10.29], [-4.73, -7.1, 10.82], [-6.62, -3.82, 10.9], [-4.73, -9.61, 11.47], [-4.73, -4.09, 12.6], [-6.62, -9.29, 13.16], [-4.73, -1.61, 13.26], [-6.62, -6.8, 13.74], [-6.62, -1.34, 14.96], [-4.73, -7.06, 15.44], [-6.62, -3.84, 15.55], [-4.73, -9.56, 16.03], [-4.73, -4.11, 17.25], [-6.62, -9.29, 17.73], [-4.73, -1.61, 17.83], [-6.62, -6.8, 18.31], [-6.62, -1.34, 19.53], [-4.73, -7.06, 20.01], [-6.62, -3.84, 20.12], [-4.73, -9.56, 20.6], [-4.73, -4.11, 21.82], [-6.62, -9.29, 22.3], [-4.73, -1.61, 22.4], [-6.62, -6.8, 22.88], [-6.62, -1.34, 24.11], [-4.73, -7.06, 24.59], [-6.62, -3.83, 24.66], [-4.74, -9.54, 25.25], [-4.74, -4.16, 26.37], [-6.62, -9.27, 26.97], [-4.73, -1.61, 27.0], [-6.62, -6.78, 27.55], [-6.63, -1.33, 28.68], [-4.75, -7.18, 29.27], [-6.64, -3.92, 29.13], [-4.68, -4.88, 30.41], [-8.52, -10.39, 7.33], [-10.41, -9.37, 8.69], [-0.95, -1.71, 8.61], [-2.84, -6.8, 9.15], [-2.84, -1.33, 10.29], [-8.52, -7.1, 10.82], [-2.84, -3.82, 10.9], [-8.52, -9.61, 11.47], [-8.52, -4.09, 12.6], [-10.41, -9.29, 13.16], [-0.95, -1.61, 13.26], [-2.84, -6.8, 13.74], [-2.84, -1.34, 14.96], [-8.52, -7.06, 15.44], [-2.84, -3.84, 15.55], [-8.52, -9.56, 16.03], [-8.52, -4.11, 17.25], [-10.41, -9.29, 17.73], [-0.95, -1.61, 17.83], [-2.84, -6.8, 18.31], [-2.84, -1.34, 19.53], [-8.52, -7.06, 20.01], [-2.84, -3.84, 20.12], [-8.52, -9.56, 20.6], [-8.52, -4.11, 21.82], [-10.41, -9.29, 22.3], [-0.95, -1.61, 22.4], [-2.84, -6.8, 22.88], [-2.84, -1.34, 24.11], [-8.52, -7.06, 24.59], [-2.84, -3.84, 24.7], [-8.51, -9.54, 25.26], [-8.5, -4.15, 26.37], [-10.41, -9.3, 26.97], [-0.94, -1.6, 26.98], [-2.84, -6.82, 27.56], [-2.83, -1.41, 28.69], [-8.5, -7.2, 29.25], [-2.82, -3.96, 28.89], [-8.58, -4.93, 30.42], [-7.83, -3.4, 56.68], [-6.57, -5.57, 55.03], [-5.3, -3.39, 53.06], [-7.83, -3.39, 51.44], [-6.56, -5.58, 49.78], [-9.09, -5.57, 47.82], [-7.82, -3.39, 46.17], [-6.56, -5.58, 43.35], [-5.3, -3.39, 41.7], [-7.83, -3.4, 39.74], [-6.57, -5.57, 38.09], [-9.08, -5.58, 36.45], [-7.84, -3.35, 34.5], [-6.56, -5.63, 32.88], [-4.04, -5.58, 56.68], [-2.78, -7.75, 55.03], [-9.09, -5.57, 53.06], [-4.04, -5.57, 51.44], [-2.78, -7.76, 49.78], [-5.3, -7.75, 47.82], [-4.04, -5.58, 46.17], [-2.78, -7.76, 43.35], [-9.09, -5.58, 41.7], [-4.04, -5.58, 39.74], [-2.78, -7.75, 38.09], [-5.3, -7.76, 36.42], [-4.03, -5.6, 34.52], [-2.8, -7.74, 32.79], [-4.04, -9.94, 56.68], [-6.57, -1.21, 55.03], [-9.09, -9.94, 53.06], [-4.04, -9.93, 51.44], [-6.56, -1.21, 49.78], [-1.52, -1.21, 47.82], [-4.04, -9.94, 46.17], [-6.56, -1.22, 43.35], [-9.09, -9.94, 41.7], [-4.04, -9.94, 39.74], [-6.57, -1.21, 38.09], [-1.52, -1.2, 36.42], [-4.07, -9.93, 34.44], [-6.58, -1.23, 32.79], [-7.83, -7.76, 56.68], [-6.57, -9.93, 55.03], [-5.3, -7.75, 53.06], [-7.83, -7.75, 51.44], [-6.56, -9.94, 49.78], [-9.09, -9.93, 47.82], [-7.82, -7.76, 46.17], [-6.56, -9.94, 43.35], [-5.3, -7.76, 41.7], [-7.83, -7.76, 39.74], [-6.57, -9.93, 38.09], [-9.12, -9.93, 36.45], [-7.89, -7.8, 34.47], [-6.6, -9.93, 32.78], [-4.04, -1.21, 56.68], [-2.78, -3.39, 55.03], [-1.52, -1.21, 53.06], [-4.04, -1.21, 51.44], [-2.78, -3.4, 49.78], [-5.3, -3.39, 47.82], [-4.04, -1.21, 46.17], [-2.78, -3.4, 43.35], [-1.52, -1.21, 41.7], [-4.04, -1.22, 39.74], [-2.78, -3.39, 38.09], [-5.3, -3.39, 36.44], [-4.06, -1.19, 34.46], [-2.78, -3.33, 32.85]], "largest_force_eV_per_A": 0.043}, "notes_on_the_results": {"warnings": ["Spin–orbit coupling may close or invert GeSb₂Te₄'s gap, so its edges may be out by a few tenths of an eV.", "The calculated cell of GeSe differs in shape from its measured one by over 5%, so the fit and the strains may not be the real crystal's.", "The comparison with measurements had no search of the whole zone, and took every spin–orbit shift from r²SCAN, so it doesn't test how the edges of GeSb₂Te₄ are found here."]}, "run_times": ["structure search with the learned potential PET-MAD and D3 (150 atoms): 239 s on 16 vCPUs (Intel Xeon).", "r²SCAN+rVV10 potentials and edges of a bulk crystal in our DFT code, 2 runs (7 to 8 atoms): 7 to 18 s each on 16 vCPUs (AMD EPYC, Intel Xeon).", "HSE06 band edges of a bulk crystal in our DFT code, 2 runs (7 to 8 atoms): 10 to 31 s each on 16 vCPUs (AMD EPYC).", "r²SCAN+rVV10 relaxation of a slab in our DFT code, 3 runs (70 to 150 atoms): 25 to 526 s each on 16 vCPUs (AMD EPYC, Intel Xeon).", "r²SCAN+rVV10 single point of a slab in our DFT code, 3 runs (70 to 150 atoms): 31 to 263 s each on 16 vCPUs (AMD EPYC).", "HSE06 band edges of GeSe, at listed points and over the zone, in our DFT code (8 atoms): 22 s on 16 vCPUs (Intel Xeon).", "HSE06 band edges of GeSb₂Te₄, at listed points and over the zone, in our DFT code (7 atoms): 35 s on 16 vCPUs (Intel Xeon).", "HSE06 band edges of GeSb₂Te₄ over the zone, without and with spin–orbit coupling, each started from r²SCAN, in our DFT code (7 atoms): 131 s on 16 vCPUs (Intel Xeon)."]}